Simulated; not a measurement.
{"formula": "SrSc2Pt3", "space_group": "P4/mmm", "property": "electric field gradients and quadrupole couplings", "method": {"name": "r²SCAN", "program": "dft", "known_error": "These runs use's own PAW data, which differ from the ground state's."}, "notes": ["The gradients are for atoms at rest. Vzz is the tensor's principal value of largest size. A coupling is the size of eQVzz/h, for the isotope's tabulated quadrupole moment Q (Stone, IAEA, INDC(NDS)-0833, 2021). A site's number counts its element's sites in the structure's order.", "Spin–orbit coupling is left out, which can move the gradients at and beside Pt. In our tests it moved some heavy elements' by next to nothing, and Bi's in Bi₂Se₃ by over half."], "caution": "Some of these results are doubtful; see the notes after them.", "values": {"sites": {"Sr": {"Vzz_1e21_V_per_m2": -8.31, "asymmetry": 0.0, "isotope": "87Sr", "quadrupole_coupling_size_MHz": 61.3, "highest_NQR_line_MHz": 10.2}, "Sc": {"Vzz_1e21_V_per_m2": 1.15, "asymmetry": 0.0, "isotope": "45Sc", "quadrupole_coupling_size_MHz": 6.13, "highest_NQR_line_MHz": 1.31}, "Pt1": {"Vzz_1e21_V_per_m2": -6.67, "asymmetry": 0.0, "Vzz_axis": "along c (towards a neighbouring Pt)"}, "Pt2": {"Vzz_1e21_V_per_m2": -10.2, "asymmetry": 0.0, "Vzz_axis": "along c (towards a neighbouring Pt)"}}}, "structure": {"cell": {"a": 3.356, "c": 10.563}, "sites": [["Sr", "1a", 0, 0, 0], ["Sc", "2g", 0, 0, 0.3448], ["Pt", "1d", 0.5, 0.5, 0.5], ["Pt", "2h", 0.5, 0.5, 0.213]], "relaxed_in": "r²SCAN", "starting_structure": "a calculated one from the Alexandria database"}, "ground_state": {"method": "r²SCAN", "program": "dft", "energy_above_hull_meV_per_atom": 26, "magnetic_order": "none"}, "notes_on_the_results": {"notes": ["By Löwdin's projections in the DFT code, Pt1's d orbitals hold 9.08 electrons, and dxy + dx²−y² − (dxz + dyz)/2 − dz² is +0.03, with z along the axis of Vzz; Pt2's d orbitals hold 9.09 electrons, and dxy + dx²−y² − (dxz + dyz)/2 − dz² is −0.02, with z along the axis of Vzz. These counts move charge from anions to cations, so they compare only between sites with like neighbours, and to about 0.03 electron. A positive imbalance makes Vzz more positive, but uneven p orbitals, which aren't counted, often outweigh it.", "The gradient at Pt1 and Pt2 is what is left of large parts that cancel.", "At Sr and Sc, a coarser mesh of k-points may change the gradient by up to a quarter, or by 0.04 × 10²¹ V/m² where it is small.", "We haven't compared a gradient at Pt1 and Pt2 with measurement, so the known error doesn't cover it."]}, "run_times": {"this_property": ["r²SCAN single point with electric field gradients (6 atoms, 3,240 k-points): 71 s on 4 vCPUs (Intel Xeon).", "r²SCAN single point with electric field gradients on a coarser k-mesh as a check (6 atoms, 1,536 k-points): 15 s on 4 vCPUs (Intel Xeon).", "r²SCAN single point (6 atoms, 726 k-points): 15 s on 4 vCPUs (AMD EPYC).", "Together these used 6.7 vCPU-minutes."]}}